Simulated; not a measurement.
{"formula": "DyWO4Br", "space_group": "P-1", "property": "large polarons", "method": {"name": "r²SCAN, by Fröhlich's model and Feynman's solution of it, from the band masses, the Born charges and the vibrations at Γ", "program": "our DFT code", "known_error": "In our tests on six simple semiconductors and halides, the electrons' coupling lay within 20% of the value that follows from measurements in five (listed by Devreese, arXiv:cond-mat/0004497) and was half of it in CuCl (whose measured phonon we took from memory), and holes, edges of d or f bands and compounds of Pb, Bi or Po weren't tested; none of those tests used our PAW files with 4f in the core."}, "notes": ["Spin–orbit coupling is left out. Where an edge is made of the levels of W or Br, other than s levels, it can change that carrier's mass severalfold, and the other values change with the mass.", "With 4f held in the core, the band edges are those of the other electrons, and the real crystal may have a 4f level between them.", "Masses are in electron masses, at the polar phonons' energy from each band edge, and α is the Fröhlich coupling. The model leaves out short-range forces, which can trap a carrier whatever its α.", "Here k is in the reciprocal vectors of the cell that is given.", "The remaining notes are on the crystal's structure and ground state.", "Dy is calculated as trivalent, with its 4f electrons held in the core, so their moment and levels are left out. Its PAW file is pslibrary's, regenerated with an added f projector that was set by agreement with VASP.", "The gap in r²SCAN is usually too narrow, but the 4f levels that are left out, above all Pr's and Tb's, can really lie inside a wide gap, and make the real one narrower still.", "The ground state's values with spin–orbit coupling are our DFT code's without it, plus the changes that VASP finds in r²SCAN, since our DFT code can't add it with our PAW files that hold 4f electrons in the core."], "values": {"electron_frohlich_coupling": 4.38, "electron_polaron_binding_meV": 182, "electron_polaron_mass_m_e": 4.8, "hole_frohlich_coupling": 7.93, "hole_polaron_binding_meV": null, "hole_polaron_mass_m_e": null, "mean_longitudinal_polar_phonon_meV": 39}, "structure": {"cell": {"a": 6.946, "b": 7.236, "c": 10.87, "alpha": 102.79, "beta": 108.23, "gamma": 94.82}, "sites": [["Dy", "2i", 0.1227, 0.3372, 0.2346], ["Dy", "2i", 0.1653, 0.1045, 0.732], ["W", "2i", 0.2251, 0.8165, 0.1328], ["W", "2i", 0.2679, 0.5865, 0.6253], ["O", "2i", 0.0925, 0.0095, 0.1836], ["O", "2i", 0.1453, 0.6311, 0.198], ["O", "2i", 0.157, 0.7806, 0.7025], ["O", "2i", 0.1539, 0.7364, 0.9571], ["O", "2i", 0.1612, 0.5031, 0.4474], ["O", "2i", 0.2285, 0.3964, 0.697], ["O", "2i", 0.4657, 0.3471, 0.3334], ["O", "2i", 0.5062, 0.1124, 0.796], ["Br", "2i", 0.2367, 0.9911, 0.4787], ["Br", "2i", 0.3136, 0.2796, 0.0181]], "relaxed_in": "r²SCAN", "starting_structure": "a calculated one from the Materials Project"}, "ground_state": {"method": "r²SCAN", "program": "our DFT code", "energy_above_hull_meV_per_atom": 0, "magnetic_order_without_4f_moments": "none"}, "notes_on_the_results": {"notes": ["ε∞ is 3.62 and ε₀ is 9.47, and 1/ε∞ − 1/ε₀, as a mean over directions, is 0.171. The longitudinal polar modes that screen most lie between 18 and 117 meV. One mean stands for them only roughly.", "Electrons, at the zone-boundary point k = (0.5, 0, −0.5): the conductivity mass is 1.6, and α uses ⟨√m⟩² = 1.6. Summed over the polar modes, α is 4.38, and with a mean phonon of 39 meV the length √(ħ/2mω) is 7.9 Å. The polaron is bound by 182 meV, and its mass is 4.8.", "Holes, at the zone-boundary point k = (0, 0.5, −0.5): the conductivity mass is 1.2, and α uses ⟨√m⟩² = 4.9. Summed over the polar modes, α is 7.93, and with a mean phonon of 38 meV the length √(ħ/2mω) is 4.5 Å. The polaron is bound by 368 meV, and its mass is 340. With the band's anisotropy, the coupling adds to the polaron's mass, to first order, as α = 17.03 would in a round band. By direction and band, the masses run from about 0.39 to 290 or more, so one mass stands for them only roughly. The polaron's binding and mass count as no value, since so strongly coupled a carrier may well trap itself and hop, which a large polaron's model doesn't describe. Many carriers would lie further from the edge than the band was followed, so the conductivity mass and the polaron's mass are rough.", "Each band within 0.12 eV of an edge is calculated out to 0.4 Å⁻¹ from it, and interpolated smoothly between the calculated directions. The conductivity mass is from the carriers' mean squared speed in those bands, by Boltzmann's weights. Their kT is set to two fifths of the phonons' energy, so that a parabolic band's current would be carried at that energy.", "For the coupling and the range of masses, a band is taken as a parabola in each direction, which understates α and the polaron's mass where it flattens further out. Where it doesn't reach the phonons' energy, the parabola is fitted where it comes nearest to that, and is rough. In the coupling, a split-off band counts by its Boltzmann factor at 300 K, or is left out if it's over 0.04 eV away and flat in some direction. A polaron's mass is the conductivity mass times the factor that Feynman's whole solution gives for the ellipsoid that best fits its band."]}, "run_times": {"this_property": ["Our DFT code, r²SCAN DFPT Γ-point phonons, permittivity and Born charges with their ground state (28 atoms, 24 k-points, 288-point k-mesh for the field's response in a reduced basis): 51 min on 16 vCPUs (Intel Xeon).", "Our DFT code, r²SCAN single point with band energies, 2 runs (28 atoms, 24 k-points, bands at 189 k-points): 58 to 61 s each on 16 vCPUs (Intel Xeon).", "Our DFT code, r²SCAN single point with band energies (28 atoms, 24 k-points, bands at 190 k-points): 48 s on 16 vCPUs (Intel Xeon).", "Together these used 14 vCPU-hours."]}}